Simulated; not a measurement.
{"formula": "Na2SrGeS4", "space_group": "R3c", "property": "the gap and the moments in a hybrid functional", "method": {"name": "a hybrid functional, starting from the crystal as relaxed in r²SCAN", "program": "dft", "settings": {"hybrid": "r2SCANh"}, "run_in": "r²SCANh", "as_run": ["The DFT code calculated the crystal as relaxed in r²SCAN, with no atom moved, in r²SCANh, which has 10% exact exchange at every range, with the rest of exchange and correlation from r²SCAN."], "in_general": "Bands and any moments are made self-consistent in the hybrid from the ground state's magnetic order, with atoms held and without spin–orbit coupling. The less a crystal screens, the more exact exchange it needs. In our tests against 125 nonmagnetic solids' measured gaps, HSE06 was mostly nearer where PBE0 gave under 5 eV, which averaged 0.5 too wide. PBE0 was nearer above. Beyond 6.5 eV both fell short. The DFT code gives the levels and the moments, and our own scripts find the band edges among them."}, "notes": ["The DFT code calculated the crystal as relaxed in r²SCAN, with no atom moved, in r²SCANh, which has 10% exact exchange at every range, with the rest of exchange and correlation from r²SCAN."], "values": {"band_gap_by_r²SCANh_in_eV": 3.82}, "structure": {"cell": {"a": 23.673, "c": 6.948}, "sites": [["Na", "18b", 0.0064, 0.4648, 0], ["Na", "18b", 0.0673, 0.358, 0.8134], ["Sr", "18b", 0.145, 0.0103, 0.2739], ["Ge", "18b", -0.0003, 0.191, 0.7778], ["S", "18b", 0.002, 0.2532, 0.5322], ["S", "18b", 0.0082, 0.1064, 0.6821], ["S", "18b", 0.0741, 0.2534, 0.9915], ["S", "18b", 0.1852, 0.4258, 0.6112]], "relaxed_in": "r²SCAN", "starting_structure": "a measured one from the Crystallography Open Database"}, "notes_on_the_results": {"notes": ["Band gap (r²SCANh): 3.82 eV, direct, at Γ. r²SCAN's own gap is 3.18 eV, and direct."]}, "run_times": {"this_calculation": ["r²SCANh single point with band energies (48 atoms, 5 k-points, bands at 5 k-points): 2.3 min on 32 vCPUs (AMD EPYC)."]}}